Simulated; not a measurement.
{"formula": "V5S6", "space_group": "P-31c", "property": "magnetic moments under pressure", "method": {"name": "r²SCAN, from cells of slightly less and more volume with the shape and atoms relaxed, at 0 K", "program": "dft", "known_error": "In our tests of r²SCAN on three strongly magnetic metals, the net moment's fall with pressure was within 12% of the measured one in two of them, but three times too small in YFe₂, and in 29 crystals whose d ln m/d ln V was 1 or more, another meta-GGA found no magnetic order in half, and typically differed by a factor of two in the rest."}, "notes": ["r²SCAN can give V, Cr or Mn moments that are too large, or that the real metal lacks, and may then make it far too soft. In one test, on ten metals in which a third or more of the atoms were of those elements and had at least 1 μB, three bulk moduli were 24 to 43% below the measured ones, and the rest within 18%.", "The remaining notes are on the crystal's structure and ground state.", "A non-collinear magnetic order, of which none was calculated, may be lower.", "Without a U, r²SCAN can turn an insulating sulfide or selenide with moments into a metal, as r²SCAN did GaV₄S₈ in our tests, though most such metals had no gap in HSE06 either.", "r²SCAN can give a metal moments that are too large, or that the real one lacks, and can choose the wrong order.", "r²SCAN's large moments on V made several metals' volumes over 5% too large in our tests."], "caution": "The crystal's structure or ground state is in some doubt; see the notes after the results.", "values": {"log_moment_slope_with_log_volume": 0.7, "hydrostatic_bulk_modulus_GPa": 89.1}, "structure": {"cell": {"a": 5.998, "c": 11.537}, "sites": [["V", "2a", 0, 0, 0.25], ["V", "2b", 0, 0, 0], ["V", "2c", "1/3", "2/3", 0.25], ["V", "4f", "1/3", "2/3", 0.5058], ["S", "12i", 0.0041, 0.336, 0.124]], "relaxed_in": "r²SCAN", "starting_structure": "a guess, made by putting other elements into another crystal's structure, and relaxing or resizing it with learned potentials"}, "ground_state": {"method": "r²SCAN", "program": "dft", "energy_above_hull_meV_per_atom": 0, "magnetic_order": "ferrimagnetic", "kind_of_order_is_decided_in_this_method": false}, "notes_on_the_results": {"notes": ["With 2% less and more volume (steps of 0.02 in ln V), and the shape and atoms relaxed, in the same magnetic order, the pressure changes by +1.85 and −1.72 GPa, which is a bulk modulus of 89.1 GPa. Each 1% of volume changes a by 0.40% and c by 0.20%.", "The integral of the spin density's size, which is 1.09 μB per atom, changes by −1.46% when squeezed and by +1.36% when stretched, so d ln m/d ln V is 0.70. The net moment doesn't change.", "The remaining notes are on the crystal's structure and ground state.", "The magnetic order is undecided, since the lowest states are too close to rank with confidence.", "In its magnetic order, a distortion shifts atoms by up to 0.01 Å, which is averaged out in the structure that is given."]}, "run_times": {"this_property": ["r²SCAN relaxation in a fixed cell, 5 runs (22 atoms, 324 k-points, spin-polarised): from 41 s (1 step) to 3.0 min (2 steps) on 16 vCPUs (AMD EPYC), summing to 8.9 min."]}}